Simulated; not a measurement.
{"formula": "Co7Ni5", "space_group": "Pmm2", "property": "relaxed structure and formation energy", "method": {"name": "r²SCAN", "program": "dft", "known_error": "On magnetic metals in our tests, it missed measured formation enthalpies by 0.08 eV per atom and volumes by 2% on average. Its competing phases and elements may have used one too. Put on one zero, their energies agreed within 0.13 meV per atom in nine of ten, but about one magnetic run in fifty ended in another state."}, "notes": ["A learned potential took the relaxation's first steps, and DFT finished it. No distortion of lower symmetry was looked for, except any that an order of spins or orbitals brings, so the crystal may be unstable against one.", "The hull is built from a list of measured and predicted phases of these elements, in the same method. Most of those were relaxed by a learned potential and then loosely by DFT, which in a few left the potential's cell as it was.", "In our tests the cohesive energies of 22 transition metals missed by 0.4 eV per atom on average, and a compound carries its elements' errors in proportion.", "The states at the Fermi level are averaged over about 0.1 eV.", "A label such as Co1 counts that element's sites, in the structure's order.", "The formation energy is relative to ferromagnetic fcc Co (lower in r²SCAN than its usual form) and ferromagnetic fcc Ni.", "Our list of phases has no other structure of this formula, so none was compared.", "r²SCAN puts the magnetic metals Cr, Fe and Co too low in energy beside many of their compounds, so one that has been made can seem unstable, most of all where that element is among its competing phases. In our tests, the formation energies of CoSb, Co₂P, Zr₂Co, HfCo₂, FeGe, FeSi and Cr₃Si lay about 0.1 to 0.2 eV per atom above measured ones, but those of Pt's alloys with Cr or Fe (CrPt₃, FePt, FePt₃ and Fe₃Pt) lay about as far below.", "r²SCAN can give a metal moments that are too large, or that the real one lacks, and can choose the wrong order."], "structure": {"cell": {"a": 2.459, "b": 7.421, "c": 6.994}, "sites": [["Co", "1a", 0, 0, 0], ["Co", "1a", 0, 0, 0.4977], ["Co", "1d", 0.5, 0.5, 0.7441], ["Co", "2g", 0, 0.3329, 0.4954], ["Co", "2h", 0.5, 0.1659, 0.2463], ["Ni", "1d", 0.5, 0.5, 0.2455], ["Ni", "2g", 0, 0.3333, 0.9958], ["Ni", "2h", 0.5, 0.1663, 0.747]], "relaxed_in": "r²SCAN", "before_relaxation": {"source": "a calculated one from the Alexandria database", "space_group": "Pmm2", "cell": {"a": 2.474, "b": 7.446, "c": 7.075}, "sites": [["Co", "1a", 0, 0, 0], ["Co", "1a", 0, 0, 0.4955], ["Co", "1d", 0.5, 0.5, 0.7445], ["Co", "2g", 0, 0.3342, 0.4958], ["Co", "2h", 0.5, 0.1646, 0.247], ["Ni", "1d", 0.5, 0.5, 0.2472], ["Ni", "2g", 0, 0.3328, 0.9962], ["Ni", "2h", 0.5, 0.1668, 0.7454]]}}, "values": {"formation_energy_eV_per_atom": 0.013, "energy_above_hull_meV_per_atom": 36, "cohesive_energy_eV_per_atom": 4.68, "band_gap_eV": 0.0, "states_at_fermi_level_per_eV_per_atom": 0.97, "unenhanced_sommerfeld_coefficient_mJ_per_K2_per_mol_of_atoms": 2.29, "density_g_per_cm3": 9.19, "volume_Å3_per_atom": 10.63, "magnetic_order": "ferromagnetic", "kind_of_order_is_decided_in_this_method": true, "net_moment_μB_per_formula_unit": 16.33, "dimensions_of_bonding": 3, "is_polar": true, "nearest_neighbours_Å": {"Co–Co": 2.45, "Ni–Ni": 2.46}, "neighbours": {"Co1 and Co3": "6 Co at 2.45 to 2.46 Å and 6 Ni at 2.47 to 2.48 Å [cuboctahedron]", "Co2 and Co4": "8 Co at 2.46 to 2.48 Å and 4 Ni at 2.46 to 2.48 Å [cuboctahedron]", "Co5": "9 Co (2 at 2.45, 3 at 2.46 and 4 at 2.47 Å) and 3 Ni (2 at 2.47 and 1 at 2.48 Å) [cuboctahedron]", "Ni1": "6 Ni (2 at 2.46 and 4 at 2.47 Å) and 6 Co (4 at 2.47 and 2 at 2.48 Å) [cuboctahedron]", "Ni2": "7 Ni (4 at 2.46 and 3 at 2.47 Å) and 5 Co (3 at 2.47 and 2 at 2.48 Å) [cuboctahedron]", "Ni3": "5 Ni (4 at 2.46 and 1 at 2.47 Å) and 7 Co (2 at 2.46 and 5 at 2.48 Å) [cuboctahedron]"}, "lowest_mixture_of_other_formulas": [{"formula": "CoNi", "space_group": "Pmma", "share_of_atoms": 0.667, "formation_energy_eV_per_atom": -0.024, "structure_is_from": "our own calculations"}, {"formula": "Co3Ni", "space_group": "P6_3/mmc", "share_of_atoms": 0.333, "formation_energy_eV_per_atom": -0.021, "structure_is_from": "the Materials Project"}], "energy_above_that_mixture_meV_per_atom": 36}, "notes_on_the_results": {"notes": ["The relaxed crystal is itself among the listed phases, one from Alexandria."]}, "run_times": {"relaxation_and_ground_state": ["The learned potential PET-OMat, first guess at the structure, which DFT may not use (12 atoms): 7 s on 4 vCPUs (Intel Xeon).", "r²SCAN single point, 3 runs (12 atoms): from 27 s (84 k-points, spin-polarised) to 3.9 min (700 k-points, spin-polarised) on 4 vCPUs, summing to 4.9 min.", "r²SCAN single point, 12 runs (spin-polarised): from 21 s (12 atoms, 352 k-points, light settings) to 76 s (24 atoms, 200 k-points, light settings) on 16 vCPUs (AMD EPYC), summing to 8.7 min.", "r²SCAN relaxation (12 atoms, 288 k-points, spin-polarised, 5 steps): 2.3 min on 4 vCPUs (Intel Xeon 6975P-C).", "r²SCAN relaxation, 2 runs (24 atoms, spin-polarised): 1.7 min (160 k-points, 5 steps) and 2.2 min (144 k-points, 9 steps) on 16 vCPUs (AMD EPYC).", "r²SCAN single point, 40 runs (spin-polarised, light settings): from 61 s to 9.7 min (both of those: 12 atoms, 352 k-points) on 16 vCPUs, summing to 2.5 h.", "r²SCAN single point with band energies (12 atoms, 700 k-points, bands at 310 k-points, spin-polarised): 2.0 min on 4 vCPUs (AMD EPYC 9R45).", "Together these used 43 vCPU-hours."]}}